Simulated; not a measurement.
{"formula": "BaMoFeP2", "space_group": "I-4m2", "property": "magnetic ground state among collinear orders", "method": {"name": "r²SCAN", "program": "dft", "known_error": "On metals of V to Ni other than oxides and halides in our tests, it told rightly whether a magnet has a net moment or is an antiferromagnet in 82 of 96, made strong magnets' net moments 14% too large on average, and gave moments to 13 of 22 that have no magnetic order. Its competing phases and elements may have used any of our builds. Put on one zero, their energies agreed within 0.13 meV per atom in nine of ten, but about one magnetic run in fifty ended in another state."}, "notes": ["The moments are spins alone, and a site's is that within a sphere whose radius is about 0.4 of its atom's shortest bond.", "Moments that are too large can reverse the polarisation's sign, as they do in iron.", "r²SCAN puts the magnetic metals Cr, Fe and Co too low in energy beside many of their compounds, so one that has been made can seem unstable, most of all where that element is among its competing phases.", "In our tests r²SCAN made most magnetic metals' net moments too large, a few by over half. A weak moment can be several times too large, and even a large one may not be real."], "caution": "Some of these results are doubtful; see the notes after them.", "structure": {"cell": {"a": 3.888, "c": 13.28}, "sites": [["Ba", "2a", 0, 0, 0], ["Mo", "2c", 0, 0.5, 0.25], ["Fe", "2d", 0, 0.5, 0.75], ["P", "4e", 0, 0, 0.3537]], "relaxed_in": "r²SCAN", "starting_structure": "a calculated one from the Alexandria database"}, "values": {"magnetic_order": "ferromagnetic", "kind_of_order_is_decided_in_this_method": false, "net_moment_μB_per_formula_unit": 2.46, "magnetisation_T": 0.29, "site_moments_μB": {"Mo": 0.18, "Fe": 2.41, "P": -0.03}, "spin_polarisation_at_fermi_level_percent": -40, "list_of_orders": [{"order": "parallel spins", "energy_meV_per_magnetic_atom": 0}, {"order": "spins opposed in none of the Fe–Fe pairs at 3.89 Å and all at 7.19 Å", "energy_meV_per_magnetic_atom": 2.8}, {"order": "spins opposed in 1/4 of the Fe–Fe pairs at 3.89 Å and 1/4 at 7.19 Å", "energy_meV_per_magnetic_atom": 27}, {"order": "spins opposed in half of the Fe–Fe pairs at 3.89 Å and half at 7.19 Å", "energy_meV_per_magnetic_atom": 46}, {"order": "spins opposed in all of the Fe–Fe pairs at 3.89 Å and half at 7.19 Å", "energy_meV_per_magnetic_atom": 53}]}, "ground_state": {"method": "r²SCAN", "program": "dft", "energy_above_hull_meV_per_atom": 7}, "notes_on_the_results": {"notes": ["By their coarse meshes of k-points, the list's energies can be several meV off.", "The polarisation is averaged over about 0.1 eV, and is negative since it favours the minority spin.", "The magnetic order is undecided, since the lowest states are too close to rank with confidence. One of them has opposed spins and no net moment, and the values are for another.", "This is the lowest state found from six collinear starts. The list's distances and energies, per Fe, are from rougher runs with fewer k-points, on the structure relaxed from parallel spins. With the two compared states relaxed and with the full k-points, the best other state lies 2.2 meV per Fe higher. The list leaves out the state without moments, which lies at +812."]}}